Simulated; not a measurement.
{"material": "amorphous Si₂N₂O", "defect": "interstitial C", "method": "These results are calculated by density functional theory, in the hybrid HSE06 unless a key names another functional. The film is modelled by 6 periodic cells, with no surface, which were chosen from 32 for a low energy, a wide gap and few dangling bonds. First the learned potential PET-MAD-S 1.6 quenched 1 from the melt at about 60 K/ps, with springs to keep hot anions from pairing; learned NEP potentials quenched 5 from the melt at about 4 K/ps and a chosen density, with springs against gas molecules, and the learned PET-MAD-S 1.6 annealed those. r²SCAN then aged each by keeping whichever of over 100 local disturbances lowered it, and r²SCAN+rVV10 relaxed it to zero stress. Plain r²SCAN then relaxed its atoms once more. Each site is a random hollow of a cell. The film only relaxes about the defect, and isn't melted or annealed with it, so an impurity that was there during growth may be bonded otherwise. The search can move the defect by a bond or more, and to another place at each charge. Our plane-wave PAW DFT code relaxed each charge at fixed volume and spin, first in r²SCAN (500 eV) from distorted starts and from the neighbouring charges' structures, and then in HSE06 (450 eV) from the best of those, at the k-point (¼, ¼, ¼), with Γ too for the band edges. Spin–orbit coupling and zero-point motion are left out. Charged cells have Kumagai and Oba's correction, and vertical levels that of Gake et al., both in our own code, with the film's dielectric constants from perturbation theory in r²SCAN, at Γ in one to three of its cells.", "known_error": "In our tests, mostly on vacancies, H and main-group guests in oxides and nitrides, a site's thermodynamic level in HSE06 moved by 0.05 eV in VASP at the same structures (root mean square), by 0.2 in a cell four times as large, and by 0.2 with 60% more starts, which moved a mean of six sites by 0.1. Most hardly moved, and a few by 1 eV or more. Those starts moved HSE06's vertical levels by 0.4 eV, and formation energies in both HSE06 and r²SCAN by 0.2, apart from two sites in Si₃N₄. Where we compared them, HSE06's gaps of such cells lay from about 1.5 eV under measured ones (SiO₂ and AlN) to about 1 over (Nb₂O₅), so whether a level near an edge is in a real film's gap isn't settled.", "check_against_measurements": "We found no measured level of an identified defect in an amorphous nitride. In HSE06, eleven vertical levels in amorphous oxides were 0.9 eV from measured absorption, photoemission and detrapping energies (root mean square), which misses our bar of 0.6, though an absorption also has the attraction that these leave out. The error in a change was 1.2 eV, against 2.1 for predicting none. HSE06's thermodynamic levels in two silicate glasses failed against redox potentials in melts: under 80% of pairs were in order, and changes were worse than predicting none. A melt compensates each charge and these cells don't, and the errors follow the defect's charge, by about 1 eV for each unit.", "definitions": "A level is the Fermi level at which two relaxed charges are equal in energy, whatever barrier lies between them. A vertical level keeps the atoms of its first charge, and has no attraction between electron and hole. Each method's edges are its own highest filled and lowest empty levels of the same cell with nothing added. They can be tail states, and they and the film's own traps can lie on the miscoordinated atoms that a fast quench leaves. U is the level at which a charge gains an electron less that at which it loses one. It is given only at sites where every carrier is on or beside the defect, and the spin on the C changes in both steps with no bond between anions made or broken, so its mean needn't be the difference of the mean levels. A carrier counts as spread if under about half of it lies in a sphere of 15 atoms' volume. So small a cell can't hold a shallow, hydrogen-like state. A state with no unpaired electron is spin-restricted. Each method has its own state of each charge, which is the lowest that it found, except that one with a spread carrier has to be 0.7 eV lower to count, and one with a carrier trapped elsewhere 0.5 eV. Charges that weren't tried can be lower, as the film itself can trap further carriers. A bond is any contact within 0.45 Å of the covalent radii's sum that no third atom bridges at over 80°. Formation energies have the Fermi level at the method's own valence edge, and exchange atoms with graphite. They leave out what the glass itself gained, where undoing the defect shows a gain. If the C held all the change, its formal valence would be the charge. An atom's spin or share is that in its Voronoi cell.", "charges_tried": ["+2", "+1", "0", "−1", "−2"], "charges_left_out_as_too_large_for_the_cell": ["+4", "+3", "−3", "−4"], "site": "6 of 6", "place_angstrom": [5.91, 4.39, 0.01], "the_host_cells_atoms_by_number_of_bonds_in_r2scan": {"N": {"3": 44}, "O": {"2": 20, "3": 2}, "Si": {"4": 42, "5": 2}}, "structure_before_relaxing_made_from_the_r2scan_host": {"lattice_angstrom": [[10.602, 0.083, -0.054], [0.084, 11.062, -0.032], [-0.054, -0.032, 10.816]], "positions_angstrom": {"N1": [1.18, 4.73, 6.43], "N2": [1.58, 5.72, 3.87], "N3": [7.95, 3.45, 2.6], "N4": [6.39, 2.63, 0.89], "N5": [0.71, 10.54, 4.69], "N6": [7.68, 6.04, 6.36], "N7": [5.09, 1.87, 3.32], "N8": [0.5, 0.35, 10.41], "N9": [1.75, 10.67, 7.6], "N10": [3.73, 3.99, 5.15], "N11": [10.57, 3.55, 3.62], "N12": [10.17, 7.51, 6.52], "N13": [0.47, 1.92, 6.33], "N14": [1.13, 6.64, 10.46], "N15": [5.77, 1.3, 9.47], "N16": [9.42, 2.08, 1.14], "N17": [5.32, 9.5, 9.59], "N18": [10.58, 5.58, 1.64], "N19": [3.13, 9.51, 5.32], "N20": [6.38, 7.42, 2.72], "N21": [7.07, 0.59, 7.64], "N22": [2.62, 10.17, 10.61], "N23": [6.09, 7.38, 8.45], "N24": [8.04, 8.15, 4.47], "N25": [5.72, 9.97, 3.44], "N26": [0.22, 8.9, 9.09], "N27": [7.38, 8.5, 0.16], "N28": [8.34, 10.9, 10.56], "N29": [8.08, 9.09, 7.98], "N30": [3.73, 8.57, 7.42], "N31": [8.54, 4.3, 10.58], "N32": [3.04, 10.73, 2.77], "N33": [9.77, 10.49, 6.89], "N34": [2.86, 6.34, 1.61], "N35": [1.71, 4.02, 0.22], "N36": [4.87, 0.29, 1.04], "N37": [4.46, 8.61, 1.33], "N38": [9.27, 6.07, 4.09], "N39": [8.59, 10.11, 2.65], "N40": [3.58, 7.42, 9.87], "N41": [3.68, 2.65, 10.72], "N42": [8.71, 1.93, 9.42], "N43": [9.44, 1.37, 3.97], "N44": [8.12, 6.32, 1.61], "O45": [0.46, 10.69, 2.09], "O46": [4.87, 2.58, 7.28], "O47": [5.35, 7.4, 5.78], "O48": [2.03, 2.79, 8.4], "O49": [5.41, 4.29, 3.02], "O50": [7.57, 10.56, 5.29], "O51": [3.0, 5.02, 9.05], "O52": [4.33, 0.14, 7.2], "O53": [5.16, 5.25, 7.16], "O54": [7.67, 3.92, 7.96], "O55": [6.46, 3.69, 5.6], "O56": [5.51, 6.3, 0.45], "O57": [1.63, 7.01, 8.02], "O58": [2.65, 6.65, 5.86], "O59": [9.03, 3.58, 5.77], "O60": [1.61, 8.43, 3.27], "O61": [1.81, 1.58, 1.53], "O62": [2.93, 3.52, 2.62], "O63": [3.9, 7.56, 3.81], "O64": [10.26, 3.92, 8.35], "O65": [10.0, 8.79, 0.72], "O66": [9.3, 6.73, 10.06], "Si67": [0.99, 6.46, 6.71], "Si68": [0.83, 3.27, 7.41], "Si69": [1.46, 5.56, 0.87], "Si70": [4.6, 0.22, 2.77], "Si71": [0.49, 0.11, 6.39], "Si72": [4.19, 3.35, 3.59], "Si73": [10.58, 5.25, 3.33], "Si74": [7.97, 6.9, 3.22], "Si75": [5.02, 3.87, 6.34], "Si76": [5.09, 8.48, 2.91], "Si77": [1.33, 10.3, 9.33], "Si78": [4.08, 7.1, 0.64], "Si79": [2.56, 2.9, 1.18], "Si80": [10.09, 2.6, 5.0], "Si81": [8.82, 3.58, 9.04], "Si82": [7.42, 0.81, 9.34], "Si83": [8.55, 9.61, 0.88], "Si84": [2.66, 3.58, 9.68], "Si85": [7.76, 4.31, 6.38], "Si86": [2.15, 9.88, 3.95], "Si87": [10.47, 7.86, 10.28], "Si88": [4.6, 8.18, 8.77], "Si89": [8.03, 3.11, 0.84], "Si90": [3.24, 10.12, 6.94], "Si91": [9.8, 8.94, 7.67], "Si92": [5.43, 1.14, 7.81], "Si93": [4.38, 9.95, 0.17], "Si94": [2.38, 5.04, 5.22], "Si95": [8.05, 10.49, 6.83], "Si96": [1.72, 11.09, 1.07], "Si97": [9.41, 2.57, 2.75], "Si98": [3.81, 7.97, 5.78], "Si99": [6.9, 8.67, 9.28], "Si100": [6.31, 2.99, 2.57], "Si101": [2.34, 6.48, 9.31], "Si102": [8.84, 7.02, 5.48], "Si103": [10.1, 10.91, 3.35], "Si104": [6.14, 6.57, 6.96], "Si105": [2.43, 7.05, 3.11], "Si106": [5.16, 1.74, 0.12], "Si107": [7.42, 9.69, 3.92], "Si108": [9.22, 5.72, 0.52], "Si109": [6.75, 7.16, 1.07], "Si110": [9.57, 1.02, 10.62], "C111": [5.91, 4.39, 0.01]}}, "gap_in_hse06_ev": 4.62, "gap_in_r2scan_ev": 3.67, "levels": [{"charges": "+2/+1", "above_valence_edge_in_hse06_ev": 1.37, "below_conduction_edge_in_hse06_ev": 3.25, "above_valence_edge_in_r2scan_ev": 0.54}, {"charges": "+1/0", "above_valence_edge_in_hse06_ev": 0.78, "below_conduction_edge_in_hse06_ev": 3.84, "above_valence_edge_in_r2scan_ev": 0.24}, {"charges": "0/−1", "above_valence_edge_in_hse06_ev": 3.15, "below_conduction_edge_in_hse06_ev": 1.47, "above_valence_edge_in_r2scan_ev": 2.45}, {"charges": "−1/−2", "above_valence_edge_in_hse06_ev": 3.93, "below_conduction_edge_in_hse06_ev": 0.69, "above_valence_edge_in_r2scan_ev": 3.19}, {"charges": "+2/0", "above_valence_edge_in_hse06_ev": 1.08, "below_conduction_edge_in_hse06_ev": 3.54, "above_valence_edge_in_r2scan_ev": 0.39}], "vertical_levels": [{"from_charge": "+2", "to_charge": "+1", "above_valence_edge_in_hse06_ev": 2.64, "below_conduction_edge_in_hse06_ev": 1.98}, {"from_charge": "+1", "to_charge": "+2", "above_valence_edge_in_hse06_ev": -0.67, "below_conduction_edge_in_hse06_ev": 5.29, "notes_on_hse06": ["Here it lies within the valence band."]}, {"from_charge": "+1", "to_charge": "0", "above_valence_edge_in_hse06_ev": 3.36, "below_conduction_edge_in_hse06_ev": 1.26}, {"from_charge": "0", "to_charge": "−1", "above_valence_edge_in_hse06_ev": 4.25, "below_conduction_edge_in_hse06_ev": 0.37}, {"from_charge": "−1", "to_charge": "0", "above_valence_edge_in_hse06_ev": 2.05, "below_conduction_edge_in_hse06_ev": 2.57}, {"from_charge": "−1", "to_charge": "−2", "above_valence_edge_in_hse06_ev": 5.46, "below_conduction_edge_in_hse06_ev": -0.84, "notes_on_hse06": ["Here it lies within the conduction band."]}, {"from_charge": "−2", "to_charge": "−1", "above_valence_edge_in_hse06_ev": 2.92, "below_conduction_edge_in_hse06_ev": 1.7}], "u_by_charge_in_hse06_ev": {"+1": -0.6, "0": 2.37, "−1": 0.78}, "states_in_hse06": [{"charge": "+2", "unpaired_electrons": 0, "carriers": "on or beside the defect", "lowest_of_the_charges_tried_at_fermi_levels": "below 1.08 eV", "formation_energy_in_r2scan_ev": 3.51, "correction_included_in_hse06_ev": 1.25, "bonds_of_the_added_C": "N at 1.28, N at 1.44, Si at 1.89 Å", "other_minima": [{"uncorrected_energy_over_this_in_hse06_ev": 1.03, "unpaired_electrons": 2, "carriers": "some trapped elsewhere in the film"}], "unpaired_electrons_tried_in_either_method": [0, 2], "starts": {"HSE06": 2, "r²SCAN": 29}, "largest_force_ev_per_angstrom": 0.018, "relaxed_positions_of_atoms_that_moved_over_0.15_angstrom": {"N3": [7.84, 3.23, 2.3], "N4": [5.72, 2.72, 0.91], "N15": [6.02, 1.64, 9.77], "N16": [9.63, 2.13, 1.07], "N21": [7.02, 0.56, 7.78], "N31": [8.69, 4.37, 10.47], "N41": [3.33, 2.38, 10.54], "O46": [4.91, 2.68, 7.39], "O52": [4.32, 0.23, 7.41], "O64": [10.26, 4.0, 8.21], "Si79": [2.4, 2.85, 1.15], "Si82": [7.6, 0.78, 9.38], "Si84": [2.47, 3.54, 9.62], "Si89": [8.28, 3.08, 0.6], "Si106": [4.71, 1.54, 0.14], "Si110": [9.72, 1.02, 10.61], "C111": [6.58, 2.55, -0.03]}}, {"charge": "+1", "unpaired_electrons": 1, "carriers": "on or beside the defect", "formation_energy_in_r2scan_ev": 4.05, "correction_included_in_hse06_ev": 0.32, "bonds_of_the_added_C": "N at 1.25, Si at 1.89 Å", "atoms_with_most_spin": [{"atom": "C111", "spin": 0.66}], "other_minima": [{"uncorrected_energy_over_this_in_hse06_ev": 0.07, "unpaired_electrons": 1}], "unpaired_electrons_tried_in_either_method": [1], "starts": {"HSE06": 2, "r²SCAN": 37}, "largest_force_ev_per_angstrom": 0.014, "relaxed_positions_of_atoms_that_moved_over_0.15_angstrom": {"N3": [7.88, 3.23, 2.35], "N4": [5.77, 2.75, 0.93], "N8": [0.38, 0.68, 9.82], "N16": [9.67, 2.16, 1.07], "N18": [10.62, 5.73, 1.68], "N22": [2.51, 10.22, 10.71], "N31": [8.89, 4.47, 10.5], "N41": [3.37, 2.47, 10.59], "N42": [8.45, 2.18, 9.69], "O64": [10.23, 3.84, 8.22], "O66": [9.3, 6.93, 10.04], "Si77": [1.29, 10.44, 9.28], "Si79": [2.4, 2.85, 1.14], "Si84": [2.48, 3.56, 9.64], "Si89": [8.34, 3.19, 0.57], "Si96": [1.97, 10.97, 1.44], "Si106": [4.78, 1.59, 0.05], "Si108": [9.33, 5.91, 0.5], "C111": [6.52, 3.32, 0.11]}}, {"charge": "0", "unpaired_electrons": 0, "carriers": "on or beside the defect", "lowest_of_the_charges_tried_at_fermi_levels": "above 1.08 eV and below 3.15 eV", "formation_energy_in_r2scan_ev": 4.29, "bonds_of_the_added_C": "N at 1.27, Si at 1.80, Si at 1.84 Å", "unpaired_electrons_tried_in_either_method": [0, 2], "starts": {"HSE06": 1, "r²SCAN": 33}, "largest_force_ev_per_angstrom": 0.012, "relaxed_positions_of_atoms_that_moved_over_0.15_angstrom": {"N3": [7.98, 3.34, 2.43], "N4": [7.09, 2.39, 0.08], "N15": [5.52, 1.11, 9.41], "N16": [9.74, 2.16, 1.1], "N21": [7.11, 0.78, 7.71], "N28": [8.36, 11.04, 10.6], "N31": [8.76, 4.41, 10.51], "N41": [3.39, 2.51, 10.64], "N42": [8.92, 1.97, 9.31], "O52": [4.41, 0.09, 7.01], "O64": [10.29, 4.08, 8.23], "Si82": [7.33, 1.11, 9.5], "Si84": [2.47, 3.55, 9.67], "Si89": [8.44, 3.19, 0.75], "Si95": [8.05, 10.62, 6.92], "Si106": [4.77, 1.52, -0.01], "Si108": [9.28, 5.86, 0.5], "C111": [6.04, 2.51, 0.79]}}, {"charge": "−1", "unpaired_electrons": 1, "carriers": "on or beside the defect", "lowest_of_the_charges_tried_at_fermi_levels": "above 3.15 eV and below 3.93 eV", "formation_energy_in_r2scan_ev": 6.74, "correction_included_in_hse06_ev": 0.18, "bonds_of_the_added_C": "N at 1.37, Si at 1.77, Si at 1.78 Å", "atoms_with_most_spin": [{"atom": "C111", "spin": 0.54}, {"atom": "N4", "spin": 0.21, "from_the_added_atom_angstrom": 1.4, "bonds": "C at 1.37, Si at 1.67, Si at 1.80 Å"}], "unpaired_electrons_tried_in_either_method": [1, 3], "starts": {"HSE06": 1, "r²SCAN": 40}, "largest_force_ev_per_angstrom": 0.034, "relaxed_positions_of_atoms_that_moved_over_0.15_angstrom": {"N3": [7.96, 3.35, 2.39], "N4": [7.1, 2.51, -0.08], "N15": [5.5, 1.05, 9.43], "N16": [9.73, 2.16, 1.09], "N21": [7.11, 0.82, 7.71], "N31": [8.86, 4.43, 10.51], "N41": [3.33, 2.43, 10.63], "N42": [8.98, 1.96, 9.27], "O52": [4.41, 0.09, 7.01], "O61": [1.79, 1.53, 1.7], "O64": [10.29, 4.11, 8.2], "O66": [9.29, 6.89, 10.04], "Si82": [7.32, 1.17, 9.53], "Si84": [2.45, 3.51, 9.68], "Si89": [8.4, 3.2, 0.7], "Si95": [8.05, 10.65, 6.94], "Si106": [4.8, 1.56, 0.02], "Si108": [9.3, 5.87, 0.5], "C111": [6.0, 2.65, 0.72]}}, {"charge": "−2", "unpaired_electrons": 0, "carriers": "on or beside the defect", "lowest_of_the_charges_tried_at_fermi_levels": "above 3.93 eV", "formation_energy_in_r2scan_ev": 9.93, "correction_included_in_hse06_ev": 0.92, "bonds_of_the_added_C": "N at 1.42, Si at 1.72, Si at 1.75 Å", "unpaired_electrons_tried_in_either_method": [0, 2], "starts": {"HSE06": 1, "r²SCAN": 41}, "largest_force_ev_per_angstrom": 0.009, "relaxed_positions_of_atoms_that_moved_over_0.15_angstrom": {"N4": [6.23, 1.89, -0.6], "N15": [4.09, 0.6, 9.03], "N16": [9.66, 2.2, 1.14], "N17": [5.34, 9.35, 9.66], "N19": [3.0, 9.37, 5.31], "N21": [6.8, 0.53, 7.93], "N22": [2.52, 9.96, 10.67], "N28": [8.45, 10.97, 10.64], "N31": [8.74, 4.38, 10.54], "N36": [4.7, 0.23, 0.95], "O49": [5.44, 4.2, 2.88], "O50": [7.44, 10.56, 5.43], "O52": [4.36, 0.13, 6.51], "Si82": [7.43, 0.95, 9.53], "Si89": [8.22, 3.19, 0.81], "Si92": [5.05, 0.97, 7.75], "Si95": [7.91, 10.55, 7.0], "Si100": [6.3, 2.88, 2.28], "Si106": [4.65, 1.36, -0.4], "C111": [6.66, 2.49, 0.61]}}]}